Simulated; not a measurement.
{"formula": "CrOCl", "space_group": "Pmmn", "property": "formation and cohesive energy", "units": {"formation energy": "eV per atom", "cohesive energy": "eV per atom"}, "notes": ["These energies are for 0 K, without zero-point motion, and without spin–orbit coupling unless their method names it.", "The starting structure is a calculated one from the Materials Project, with 6 atoms in the primitive cell.", "The ground states with a U are in r²SCAN+U+rVV10 (U = 1 eV on Cr) and PBE+U (U = 2.8 eV on Cr).", "Each ground state has the lowest of a few collinear magnetic orders, which needn't be the real crystal's.", "A method without structure_from relaxed the crystal itself. Its time sums all of its runs on this crystal, with any search of magnetic orders. A method with structure_from starts from that ground state, whose runs its time leaves out, and so does one with relaxed_again_from, which then relaxes the crystal by its own method. Runs on elements and free atoms, which many crystals share, are mostly left out too. Machines differ, so like runs' times can differ severalfold. K-points are counted before symmetry."], "caution": "Some of these results are doubtful; see the notes after them.", "calculated": {"the local density approximation": [{"method": "LDA", "program": "our DFT code", "notes": ["Its PAW files were made for PBE, and in tests two programs' LDA formation energies typically differed by 0.01 eV per atom, and by 0.02 in oxides."], "values": {"formation energy": -1.723}, "magnetic_order": "antiferromagnetic", "vCPU_hours": 0.34, "longest_run": "Our DFT code, LDA relaxation (12 atoms, 108 k-points, spin-polarised, 8 steps): 13 s on 16 vCPUs (AMD EPYC)"}], "GGAs": [{"method": "BLYP", "program": "our DFT code", "caution": "Some of these results are doubtful; see the notes after them.", "values": {"formation energy": -1.709}, "magnetic_order": "antiferromagnetic", "vCPU_hours": 0.91, "longest_run": "Our DFT code, BLYP relaxation (6 atoms, 180 k-points, spin-polarised, 27 steps): 63 s on 4 vCPUs (AMD EPYC)"}, {"method": "PBE", "program": "VASP 6.6.1", "values": {"formation energy": -1.601}, "magnetic_order": "antiferromagnetic"}, {"method": "PBE", "program": "our DFT code", "values": {"formation energy": -1.601}, "magnetic_order": "antiferromagnetic", "vCPU_hours": 0.47, "longest_run": "Our DFT code, PBE relaxation (24 atoms, 48 k-points, spin-polarised, 6 steps): 14 s on 16 vCPUs (AMD EPYC)"}, {"method": "PBEsol", "program": "our DFT code", "values": {"formation energy": -1.603}, "magnetic_order": "antiferromagnetic", "vCPU_hours": 0.32, "longest_run": "Our DFT code, PBEsol single point with band energies (12 atoms, 180 k-points, bands at 35 k-points, spin-polarised): 20 s on 16 vCPUs (AMD EPYC)"}, {"method": "PBEsol", "program": "VASP 6.6.1", "values": {"formation energy": -1.606}, "magnetic_order": "antiferromagnetic"}, {"method": "revPBE", "program": "our DFT code", "caution": "Some of these results are doubtful; see the notes after them.", "values": {"formation energy": -1.513}, "magnetic_order": "ferromagnetic, undecided", "vCPU_hours": 0.28, "longest_run": "Our DFT code, revPBE relaxation (6 atoms, 180 k-points, spin-polarised, 11 steps): 21 s on 4 vCPUs (AMD EPYC)"}, {"method": "RPBE", "program": "our DFT code", "caution": "Some of these results are doubtful; see the notes after them.", "values": {"formation energy": -1.521}, "magnetic_order": "ferromagnetic, undecided", "vCPU_hours": 0.27, "longest_run": "Our DFT code, RPBE relaxation (6 atoms, 180 k-points, spin-polarised, 9 steps): 14 s on 4 vCPUs (AMD EPYC)"}], "GGAs with dispersion forces": [{"method": "BEEF-vdW", "program": "VASP 6.6.1", "values": {"formation energy": -1.693}, "magnetic_order": "ferromagnetic, undecided"}, {"method": "optB86b-vdW", "program": "VASP 6.6.1", "values": {"formation energy": -1.749}, "magnetic_order": "antiferromagnetic"}, {"method": "optB88-vdW", "program": "VASP 6.6.1", "values": {"formation energy": -1.833}, "magnetic_order": "antiferromagnetic"}, {"method": "PBE+D3", "program": "our DFT code", "values": {"formation energy": -1.622}, "magnetic_order": "antiferromagnetic", "vCPU_hours": 0.23, "longest_run": "Our DFT code, PBE+D3 relaxation (6 atoms, 100 k-points, spin-polarised, 7 steps): 11 s on 4 vCPUs (AMD EPYC)"}, {"method": "rev-vdW-DF2", "program": "VASP 6.6.1", "values": {"formation energy": -1.722}, "magnetic_order": "antiferromagnetic"}, {"method": "revPBE+D3", "program": "our DFT code", "values": {"formation energy": -1.553}, "magnetic_order": "antiferromagnetic", "vCPU_hours": 0.32, "longest_run": "Our DFT code, revPBE+D3 single point with band energies (12 atoms, 192 k-points, bands at 45 k-points, spin-polarised): 16 s on 16 vCPUs (Intel Xeon)"}, {"method": "rVV10", "program": "VASP 6.6.1", "values": {"formation energy": -1.767}, "magnetic_order": "antiferromagnetic"}, {"method": "vdW-DF-cx", "program": "VASP 6.6.1", "values": {"formation energy": -1.686}, "magnetic_order": "antiferromagnetic"}, {"method": "vdW-DF2", "program": "VASP 6.6.1", "values": {"formation energy": -1.904}, "magnetic_order": "antiferromagnetic"}, {"method": "vdW-DF3-opt2", "program": "VASP 6.6.1", "values": {"formation energy": -1.748}, "magnetic_order": "antiferromagnetic"}], "meta-GGAs": [{"method": "LAK", "program": "VASP 6.6.1", "values": {"formation energy": -2.133}, "magnetic_order": "ferromagnetic, undecided"}, {"method": "MS2", "program": "VASP 6.6.1", "values": {"formation energy": -1.924}, "magnetic_order": "antiferromagnetic"}, {"method": "revTPSS", "program": "VASP 6.6.1", "notes": ["In our tests this functional took one or more elements, which it isn't run on, to energies that seem too low by over 0.1 eV per atom. A compound could do the same."], "caution": "Some of these results are doubtful; see the notes after them.", "values": {"formation energy": -1.645}, "magnetic_order": "antiferromagnetic"}, {"method": "r²SCAN", "program": "our DFT code", "values": {"formation energy": -2.013, "cohesive energy": 4.56}, "magnetic_order": "ferromagnetic, undecided", "vCPU_hours": 0.36, "longest_run": "Our DFT code, r²SCAN single point with band energies (6 atoms, 448 k-points, bands at 108 k-points, spin-polarised): 21 s on 16 vCPUs (Intel Xeon)"}, {"method": "r²SCAN", "program": "VASP 6.6.1", "values": {"formation energy": -2.023, "cohesive energy": 4.54}, "magnetic_order": "ferromagnetic, undecided"}, {"method": "r²SCAN", "program": "ABINIT 10.8.3", "notes": ["With this program's PAW files, the formation energies of some oxides, nitrides and fluorides lay 0.04 to 0.07 eV per atom from another program's in tests."], "values": {"formation energy": -2.017}, "magnetic_order": "ferromagnetic, undecided"}, {"method": "r²SCAN+D3", "program": "our DFT code", "values": {"formation energy": -2.035}, "magnetic_order": "ferromagnetic, undecided", "vCPU_hours": 0.39, "longest_run": "Our DFT code, r²SCAN+D3 relaxation (24 atoms, 112 k-points, spin-polarised, 2 steps): 23 s on 16 vCPUs (Intel Xeon)"}, {"method": "r²SCAN+D4", "program": "our DFT code", "values": {"formation energy": -2.069}, "magnetic_order": "ferromagnetic, undecided", "vCPU_hours": 0.34, "longest_run": "Our DFT code, r²SCAN+D4 relaxation (24 atoms, 24 k-points, spin-polarised, 7 steps): 17 s on 16 vCPUs (AMD EPYC)"}, {"method": "r²SCAN+rVV10", "program": "our DFT code", "values": {"formation energy": -2.062, "cohesive energy": 4.7}, "magnetic_order": "ferromagnetic, undecided", "vCPU_hours": 0.35, "longest_run": "Our DFT code, r²SCAN+rVV10 relaxation (6 atoms, 448 k-points, spin-polarised, 2 steps): 18 s on 16 vCPUs (Intel Xeon)"}, {"method": "SCAN", "program": "VASP 6.6.1", "values": {"formation energy": -2.089}, "magnetic_order": "ferromagnetic, undecided"}], "functionals with a Hubbard U": [{"method": "PBE+U", "program": "our DFT code", "is_fitted_to_such_measurements": true, "notes": ["The reference energies of O₂, F₂, Cl₂ and each metal with a U, and most values of U, were fitted to measured formation enthalpies, which may have included this crystal's."], "values": {"formation energy": -1.933}, "magnetic_order": "ferromagnetic, undecided", "vCPU_hours": 0.37, "longest_run": "Our DFT code, PBE+U relaxation (24 atoms, 112 k-points, spin-polarised, 2 steps): 20 s on 16 vCPUs (AMD EPYC)"}, {"method": "r²SCAN+U+rVV10", "program": "our DFT code", "is_fitted_to_such_measurements": true, "notes": ["The reference energies of O₂, F₂, Cl₂ and each metal with a U, and most values of U, were fitted to measured formation enthalpies, which may have included this crystal's."], "values": {"formation energy": -1.936}, "magnetic_order": "ferromagnetic, undecided", "vCPU_hours": 0.43, "longest_run": "Our DFT code, r²SCAN+U+rVV10 single point with band energies (6 atoms, 448 k-points, bands at 7 k-points, spin-polarised): 16 s on 4 vCPUs (AMD EPYC)"}], "hybrid functionals": [{"method": "B3LYP", "program": "our DFT code", "caution": "Some of these results are doubtful; see the notes after them.", "values": {"formation energy": -2.025}, "magnetic_order": "ferromagnetic, undecided", "vCPU_hours": 2.8, "longest_run": "Our DFT code, B3LYP relaxation (12 atoms, 36 k-points, spin-polarised, 21 steps): 3.3 min on 16 vCPUs (AMD EPYC)"}, {"method": "HSE06", "program": "our DFT code", "values": {"formation energy": -1.942}, "magnetic_order": "ferromagnetic, undecided", "vCPU_hours": 1.8, "longest_run": "Our DFT code, HSE06 single point (12 atoms, 36 k-points, spin-polarised): 93 s on 16 vCPUs (AMD EPYC)"}, {"method": "HSE06+D3", "program": "our DFT code", "values": {"formation energy": -1.977}, "magnetic_order": "ferromagnetic, undecided", "vCPU_hours": 1.4, "longest_run": "Our DFT code, HSE06+D3 single point (12 atoms, 36 k-points, spin-polarised): 59 s on 16 vCPUs (AMD EPYC)"}, {"method": "HSEsol", "program": "our DFT code", "values": {"formation energy": -1.995}, "magnetic_order": "ferromagnetic, undecided", "vCPU_hours": 4.8, "longest_run": "Our DFT code, HSEsol relaxation (12 atoms, 36 k-points, spin-polarised, 7 steps): 5.8 min on 16 vCPUs (AMD EPYC)"}, {"method": "PBE0", "program": "our DFT code", "values": {"formation energy": -1.948}, "magnetic_order": "ferromagnetic, undecided", "vCPU_hours": 2.2, "longest_run": "Our DFT code, PBE0 single point (12 atoms, 36 k-points, spin-polarised): 95 s on 16 vCPUs (AMD EPYC)"}, {"method": "r²SCAN0", "program": "our DFT code", "values": {"formation energy": -2.162}, "magnetic_order": "ferromagnetic, undecided", "vCPU_hours": 1.6, "longest_run": "Our DFT code, r²SCAN0 single point (12 atoms, 36 k-points, spin-polarised): 71 s on 16 vCPUs (AMD EPYC)"}, {"method": "r²SCANh", "program": "our DFT code", "values": {"formation energy": -2.086}, "magnetic_order": "ferromagnetic, undecided", "vCPU_hours": 1.5, "longest_run": "Our DFT code, r²SCANh single point (6 atoms, 72 k-points, spin-polarised): 88 s on 16 vCPUs (AMD EPYC)"}]}, "without_a_value": [{"methods": ["AM05 in VASP"], "why": "It gave no result. The electrons did not reach self-consistency."}, {"methods": ["r²SCAN-L in VASP"], "why": "Our set-up doesn't run it."}, {"methods": ["OFR2 in VASP"], "why": "Our set-up doesn't run it."}], "notes_on_the_results": {"notes_on_several_methods": [{"methods": ["BLYP", "revPBE", "RPBE", "revTPSS", "B3LYP"], "note": "Its relaxation moved far from the starting structure, so its bonding may differ from the real crystal's."}, {"methods": ["BLYP", "revPBE", "RPBE", "B3LYP"], "note": "Its layers, chains or molecules are all but unbound in this functional, so its volume probably depends on where the relaxation stopped."}]}}